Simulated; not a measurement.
{"formula": "Ca4Pd3Ga", "space_group": "Pmm2", "property": "electric field gradients and quadrupole couplings", "method": {"name": "r²SCAN", "program": "our DFT code", "known_error": "In our tests on 74 crystals, 83 quadrupole couplings of various elements lay typically 10% from the measured ones, and within 25% four times in five, though small ones can be far off."}, "notes": ["The gradients are for atoms at rest. Vzz is the tensor's principal value of largest size. A coupling is the size of eQVzz/h, for the isotope's tabulated quadrupole moment Q (Stone, IAEA, INDC(NDS)-0833, 2021). A site's number counts its element's sites in the structure's order."], "caution": "Some of these results are doubtful; see the notes after them.", "structure": {"cell": {"a": 4.06, "b": 4.372, "c": 10.933}, "sites": [["Ca", "1a", 0, 0, 0], ["Ca", "1b", 0, 0.5, 0.3005], ["Ca", "1c", 0.5, 0, 0.5135], ["Ca", "1d", 0.5, 0.5, 0.7805], ["Pd", "1a", 0, 0, 0.7243], ["Pd", "1b", 0, 0.5, 0.5702], ["Pd", "1c", 0.5, 0, 0.2056], ["Ga", "1d", 0.5, 0.5, 0.0899]], "relaxed_in": "r²SCAN", "starting_structure": "a calculated one from the Alexandria database"}, "values": {"sites": {"Ca1": {"Vzz_1e21_V_per_m2": -1.17, "asymmetry": 0.35, "isotope": "43Ca", "quadrupole_coupling_size_MHz": 1.15, "highest_NQR_line_MHz": 0.244}, "Ca2": {"Vzz_1e21_V_per_m2": 1.65, "asymmetry": 0.21, "isotope": "43Ca", "quadrupole_coupling_size_MHz": 1.62, "highest_NQR_line_MHz": 0.347}, "Ca3": {"Vzz_1e21_V_per_m2": -1.59, "asymmetry": 0.94, "isotope": "43Ca", "quadrupole_coupling_size_MHz": 1.57, "highest_NQR_line_MHz": 0.305}, "Ca4": {"Vzz_1e21_V_per_m2": 1.35, "asymmetry": 0.88, "isotope": "43Ca", "quadrupole_coupling_size_MHz": 1.33, "highest_NQR_line_MHz": 0.261}, "Pd1": {"Vzz_1e21_V_per_m2": 5.55, "asymmetry": 0.39, "isotope": "105Pd", "quadrupole_coupling_size_MHz": 88.6, "highest_NQR_line_MHz": 25.9}, "Pd2": {"Vzz_1e21_V_per_m2": 5.29, "asymmetry": 0.71, "isotope": "105Pd", "quadrupole_coupling_size_MHz": 84.4, "highest_NQR_line_MHz": 23.5}, "Pd3": {"Vzz_1e21_V_per_m2": -8.13, "asymmetry": 0.33, "isotope": "105Pd", "quadrupole_coupling_size_MHz": 130, "highest_NQR_line_MHz": 38.1}, "Ga": {"Vzz_1e21_V_per_m2": 6.51, "asymmetry": 0.14, "Vzz_axis": "along a", "isotope": "69Ga", "quadrupole_coupling_size_MHz": 26.9, "highest_NQR_line_MHz": 13.5}}}, "ground_state": {"method": "r²SCAN", "program": "our DFT code", "energy_above_hull_meV_per_atom": 51, "magnetic_order": "none"}, "notes_on_the_results": {"notes": ["By Löwdin's projections, Ga's p orbital along the axis of Vzz holds 0.78 electrons, and the two across it 0.90 each on average. These counts move charge from anions to cations, so they compare only between sites with like neighbours, and to about 0.03 electron. In our tests an imbalance of under 0.2 electron followed the gradient poorly.", "The gradient at Pd1, Pd2 and Pd3 is what is left of large parts that cancel. In our repeats of gradients over 0.3 × 10²¹ V/m² that passed our other checks, our DFT code's and VASP's sizes differed by over a quarter at 3 of 36 sites of Pd and 12 of 55 of Pt.", "At Ca1, Ca2, Ca3, Ca4, Pd1, Pd2 and Pd3, a coarser mesh of k-points may change the gradient by up to a quarter, or by 0.04 × 10²¹ V/m² where it is small.", "Where the asymmetry is near 1, Vzz's sign and axis say little."]}, "run_times": {"this_property": ["Our DFT code, r²SCAN single point with electric field gradients, 2 runs (8 atoms): 22 s (968 k-points) and 54 s (2,100 k-points) on 16 vCPUs (Intel Xeon).", "Our DFT code, r²SCAN single point (8 atoms, 432 k-points): 36 s on 4 vCPUs (AMD EPYC).", "Together these used 23 vCPU-minutes."]}}